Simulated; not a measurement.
{"formula": "CaAu3InAl", "space_group": "C2/c", "property": "orbital make-up of the electronic states", "method": {"name": "r²SCAN, with Löwdin's projections of the states", "program": "our DFT code", "known_error": "In our tests on 61 crystals, our DFT code and VASP agreed within 0.05 eV on a centre and 1 point on a share nine times in ten, but another choice of orbitals often changes a share by 10 to 60% of itself, and typically moves a centre by 0.1 eV, or by 0.3 for an early metal's d and 0.7 for a metal's p."}, "notes": ["Our DFT code projects the states on free atoms' orbitals, made orthogonal by Löwdin's method, and our own script averages over energy, so counts and shares are approximate.", "A shell's centre is the mean energy of the middle 80% of its filled states, over all its element's atoms, and its marks are the means around their 10% and 90% points. Its count includes its share of the bonds, so a formally empty shell has one too.", "Energies are from the Fermi level, and states are counted down to −12 eV, or −17 for In 5s, In 5p and Al 3p. A shell may have gaps between its marks, so its centre is a mean and needn't be a level. Weight in a distant band can pull a mark far out, and the centre too.", "Densities of states are of both spins, and are converged to about 5%, except beside narrow peaks and in dips. Those at the Fermi level are averaged over about 0.1 eV, so beside a steep edge they take in its tail.", "The rest of the states lies in shells that aren't named, such as most elements' outer s, or in no orbital, as between the atoms. Most metals' empty p shells aren't projected on, so their neighbours' counts and shares take in part of that weight.", "The empty d shell of Ca is projected on for the shares, and not for the counts.", "The d shell of Ca is wide enough to take in part of the neighbours' states, so its weight at the Fermi level can be too high.", "These states are calculated without spin–orbit coupling, which would split Au 5d and In 5p."], "values": {"filled_shells": {"Au 5d": {"electrons_per_atom": 9.7, "centre_eV": -5.0, "lower_mark_eV": -6.2, "upper_mark_eV": -3.8}, "In 5s": {"electrons_per_atom": 1.5, "centre_eV": -5.27, "lower_mark_eV": -8.0, "upper_mark_eV": -1.2}, "In 5p": {"electrons_per_atom": 2.3, "centre_eV": -2.99, "lower_mark_eV": -6.6, "upper_mark_eV": -0.4}, "Al 3p": {"electrons_per_atom": 2.3, "centre_eV": -4.04, "lower_mark_eV": -7.5, "upper_mark_eV": -0.6}}, "states_at_the_fermi_level_per_eV_per_atom": 0.34, "mean_states_per_eV_per_atom_in_ranges_from_the_fermi_level": {"−1.5 to 0 eV": 0.34, "−0.3 to 0 eV": 0.36, "0 to 0.3 eV": 0.32, "0 to 1.5 eV": 0.37}, "shares_at_the_fermi_level_percent": {"In 5p": 27, "Al 3p": 16, "Ca 3d": 14, "Au 5d": 8, "In 5s": 5, "the rest": 30}, "states_at_the_fermi_level_per_eV_per_atom_of_its_element": {"Ca 3d": 0.29, "Au 5d": 0.057, "In 5s": 0.097, "In 5p": 0.55, "Al 3p": 0.32}}, "structure": {"cell": {"a": 6.398, "b": 14.171, "c": 6.042, "beta": 108.27}, "sites": [["Ca", "4e", 0, 0.2303, 0.25], ["Au", "4e", 0, 0.8045, 0.25], ["Au", "8f", 0.2131, 0.4252, 0.4244], ["In", "4e", 0, 0.6096, 0.25], ["Al", "4e", 0, 0.988, 0.25]], "relaxed_in": "r²SCAN", "starting_structure": "a calculated one from the Alexandria database"}, "ground_state": {"method": "r²SCAN", "program": "our DFT code", "energy_above_hull_meV_per_atom": 97, "magnetic_order": "none"}, "notes_on_the_results": {"notes": ["Within 1.5 eV of the Fermi level the density of states, per eV and atom and averaged over about 0.1 eV, is highest (0.47) at +1.25 eV. Within 1.5 eV of the Fermi level it is lowest (0.30) at −0.35 eV."]}, "run_times": {"this_property": ["Our DFT code, r²SCAN single point with density of states, 2 runs (12 atoms, 294 k-points, 12×12×12 k-mesh for the density of states): 2.0 to 2.4 min each on 16 vCPUs (Intel Xeon).", "Of these, the runs added for the analysis of the shells (methods run: r²SCAN) used 33 vCPU-minutes.", "Of these, the runs added for the analysis of the Fermi level (methods run: r²SCAN) used 39 vCPU-minutes.", "A calculation may also rest on runs that weren't added for it."]}}